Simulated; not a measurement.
{"formula": "MgCdSi2P4", "space_group": "I-4", "property": "point defect", "of": {"defect": "Dy on Cd's site"}, "method": {"name": "r²SCAN supercell at one k-point, searched from several starting structures in PBEsol, corrected for its size, and set against HSE06's band edges, with the 4f electrons of Dy held in the core, as many as Dy³⁺ has", "program": "VASP 6.6.1, with our DFT code for the band edges and the permittivity, and pydefect 0.10.1 for the correction", "known_error": "This sort of defect wasn't checked systematically, but donors' levels deeper than 0.1 eV were 0.4 eV from measured ones on average, and anion vacancies' 0.6 eV; any level at which the 4f shell of Dy gains or loses an electron is missing, and so is any charge that needs one; formation energies were 0.5 eV off for Schottky and Frenkel pairs, nearly all in halides, and a like calculation of neutral oxygen vacancies was 0.8 eV off."}, "notes": ["Charges from +1 to −3 were calculated, in a supercell of 48 atoms whose images lie 10.4 Å apart. There, at one mean-value k-point, away from Γ, VASP relaxed 19 defect structures with PBEsol, and then, with r²SCAN, the best at each charge that the defect held. A relaxation stops, often at its first step in the second functional, once it is predicted to gain under 4 meV more in the first or 8 meV in the second, and that gain is counted. One that runs out of steps may have up to 50 meV left. The size correction (after Kumagai and Oba) uses a static permittivity of 10.9 to 11.1 by axis.", "The remaining notes are on the crystal's structure and ground state.", "The gap in r²SCAN is typically 20 to 30% too narrow, by our tests."], "caution": "Some of these results are doubtful; see the notes after them.", "values": {"host_band_gap_eV": 2.11, "stable_charges": [1, 0], "transition_levels": [{"charges": "+1/0", "above_valence_band_eV": 1.99, "below_conduction_band_eV": 0.12}], "formation_energy_with_fermi_level_at_valence_band_top_eV": {"+1": 0.35, "0": 2.35, "-1": 4.79}, "formation_energy_with_fermi_level_in_mid_gap_eV": 1.41, "growth_for_these_energies": {"favours_the_defect": "most", "chemical_potentials_from_elements_at_0_K_eV": {"Dy": -3.64, "Cd": -0.7}, "in_equilibrium_with": ["solid MgSiP₂ from the Materials Project", "solid DyP from the Materials Project", "solid SiP from the Materials Project"]}, "unpaired_electrons_outside_4f_shells": {"+1": 0, "0": 1}}, "structure": {"cell": {"a": 5.702, "c": 10.355}, "sites": [["Mg", "2a", 0, 0, 0], ["Cd", "2c", 0, 0.5, 0.25], ["Si", "2b", 0, 0, 0.5], ["Si", "2d", 0, 0.5, 0.75], ["P", "8g", 0.2056, 0.253, 0.6231]], "relaxed_in": "r²SCAN", "starting_structure": "a calculated one from the Open Quantum Materials Database"}, "ground_state": {"method": "r²SCAN", "program": "our DFT code", "energy_above_hull_meV_per_atom": 0, "magnetic_order": "none"}, "notes_on_the_results": {"notes": ["Aligned by the mean electrostatic potential, HSE06's valence-band top lies 0.30 eV below r²SCAN's, and its conduction-band bottom 0.08 eV above r²SCAN's, whose gap is 1.73 eV with the supercell's settings. Unless it is said below, a deep level stays put while those edges move, so its depth changes by that edge's shift.", "No negative state was found to be stable in the gap (though the crossing (0/−1) lies only 0.33 eV inside the conduction band).", "At a charge of +1, it has 4 P at 2.70 Å, where Cd had 4 P at 2.57 Å. At a charge of 0, with one unpaired electron and 54% of the atoms' spin on one Dy, it has 4 P at 2.66 to 2.72 Å, where Cd had 4 P at 2.57 Å, and lies 0.5 Å off the site.", "The 4f electrons of Dy are held in the core, so any band edge, level or trapping that they would bring is left out. At a charge of −1 the extra electrons spread widely from each of the search's usual starting structures that settled in PBEsol, whose conduction band lies too low. So four distorted starting structures were relaxed again at a k-point where that band lies 0.42 eV higher. The lowest structure that kept those electrons localised gave no such state back at the usual k-point, with its atoms held. A DX centre isn't ruled out.", "With the Fermi level at the valence-band top, the formation energy is 7.63 eV at a charge of −2 and 10.68 eV at −3. By these runs those charges are never stable, and in a larger cell the defect may not keep them.", "At a charge of −1, where it isn't stable, the last carriers may be the band's own, which only so small a cell holds near the defect. Only the nearest neighbours are listed, so longer bonds may be left out."]}, "run_times": {"this_property": ["Our DFT code, r²SCAN single point (8 atoms, 4×4×4 k-mesh): 4 s on 4 vCPUs (AMD EPYC 9R05).", "Our DFT code, HSE06 single point with band energies (8 atoms, 4×4×4 k-mesh, bands at 2 k-points): 31 s on 16 vCPUs (AMD EPYC).", "Our DFT code, r²SCAN single point with band energies (8 atoms, 5×5×5 k-mesh, bands at 4 k-points): 8 s on 4 vCPUs (Intel Xeon 6975P-C).", "Our DFT code, r²SCAN DFPT Γ-point phonons, permittivity and Born charges with their ground state (8 atoms, 5×5×5 k-mesh, further k-points of its own for the field's response): 2.2 min on 4 vCPUs (Intel Xeon Platinum 8488C).", "pydefect, finite-size charge corrections, 21 runs: 2 to 3 s each on 4 vCPUs, summing to 47 s.", "Its runs, timed or not, include those on the perfect crystal, and any on an element, but not those behind its hull of competing phases."]}}